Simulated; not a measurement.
{"formula": "NbOBr2", "space_group": "C2", "property": "lattice thermal conductivity", "of": {"temperature_K": 300}, "method": {"name": "the phonons' Boltzmann equation with three-phonon, four-phonon and isotope scattering, and wave-like tunnelling between branches, on forces from r²SCAN+rVV10", "program": "The DFT code, phono3py 4.13 and FourPhonon 1.3, with our own scripts for the force constants", "known_error": "In our test of r²SCAN+rVV10 near 300 K on 14 crystals of layers or chains, and none of molecules, it was typically a factor of 1.4 from the measured value, and mostly too high."}, "notes": ["The crystal is taken as perfectly ordered, and any mixing of its elements on one kind of site, as in a solid solution, would usually lower the conductivity, and greatly if their masses differ widely.", "The conductivity is a mean over directions, for the perfect lattice as it is at 0 K, whether or not that survives to this temperature.", "The force constants were fitted to the forces in 178 randomly displaced supercells, with Born charges found by perturbation theory with r²SCAN.", "Across weak bonds the value is the least sure: in three layered crystals, other random supercells moved it by 11 to 24%, and the ratio of the best direction to the worst by up to 37%.", "The strongest bonds set the cubic forces' share, which says little of a loosely held atom.", "The carriers' medians are weighted by the heat that each mode carries, and that of the free path needn't be the product of the other two. These medians follow whichever modes still carry the heat, so more scattering can raise them.", "The carriers' speed along a direction is only its part that way, and the figures that name no direction are of the mean.", "Branches are counted from the lowest at each wavevector.", "The phonons' mesh has 1,350 wavevectors, and a listed mode's share of the heat is that of all its equivalent wavevectors together. The modes nearest Γ also stand for the longer waves that the mesh misses, so their shares, and those of the lowest frequencies, depend on the mesh.", "Tunnelling between branches is in the conductivity, and is left out of the shares of the heat and of the medians.", "An element's sites are numbered in the order in which the structure lists them.", "Wavevectors q are in the reciprocal axes of the conventional cell."], "caution": "The crystal's structure or ground state is in some doubt; see the notes after the results.", "structure": {"cell": {"a": 13.946, "b": 3.874, "c": 7.015, "beta": 105.41}, "sites": [["Nb", "4c", 0.0004, 0, 0.2858], ["O", "4c", 0.001, 0.5308, 0.2789], ["Br", "4c", 0.1323, 0.0418, 0.0688], ["Br", "4c", 0.1557, 0.0362, 0.584]], "relaxed_in": "r²SCAN+rVV10", "starting_structure": "a calculated one from the Materials Project"}, "values": {"conductivity_W_per_m_K": 7.9, "conductivity_by_axis_W_per_m_K": {"a": 1.5, "b": 13, "c": 10}, "principal_conductivities_W_per_m_K": [0.91, 10, 13], "isotopically_pure_conductivity_W_per_m_K": 7.9, "conductivity_in_100_nm_grains_W_per_m_K": 6.0, "conductivity_by_axis_within_one_100_nm_grain_W_per_m_K": {"a": 0.98, "b": 10, "c": 7.0}, "frequency_below_which_heat_is_carried_in_100_nm_grains_cm-1": {"50%": 80, "90%": 608}, "percent_of_heat_by_the_lowest_three_branches_in_100_nm_grains": 47, "lattice_thermal_diffusivity_mm2_per_s": 4.9, "isochoric_heat_capacity_MJ_per_m3_K": 1.62, "heat_carriers": {"median_free_path_nm": 23, "median_speed_km_per_s": 3.0, "median_lifetime_ps": 8.8, "percent_of_heat_capacity_that_carries_half_the_heat": 4.6}, "heat_carriers_along_the_best_direction": {"median_speed_km_per_s": 4.8, "median_lifetime_ps": 3.9, "percent_of_heat_capacity_that_carries_half_the_heat": 2.5}, "heat_carriers_along_the_worst_direction": {"median_speed_km_per_s": 1.2, "median_lifetime_ps": 38, "percent_of_heat_capacity_that_carries_half_the_heat": 0.16}, "frequency_below_which_heat_is_carried_cm-1": {"50%": 58, "90%": 546}, "percent_of_heat_by_frequency_cm-1": {"0 to 100": 65, "100 to 200": 14, "200 to 300": 9, "300 to 400": 1, "400 to 500": 0, "500 to 600": 2, "600 to 700": 5, "over 700": 4}, "percent_of_heat_by_branch": {"1": 14, "2": 25, "3": 19, "4": 2, "5": 2, "6": 1, "7 to 24": 37}, "modes_that_carry_the_most_heat": [{"branch": 3, "at": "q = (0, 0, 1/9)", "equivalent_wavevectors": 2, "frequency_cm-1": 26, "speed_km_per_s": 4.7, "lifetime_ps": 61, "percent_of_heat": 1.2}, {"branch": 3, "at": "q = (1/5, 1/15, 0)", "equivalent_wavevectors": 4, "frequency_cm-1": 43, "speed_km_per_s": 6.3, "lifetime_ps": 18, "percent_of_heat": 1.2}, {"branch": 3, "at": "q = (0, 1/15, 1/9)", "equivalent_wavevectors": 4, "frequency_cm-1": 42, "speed_km_per_s": 6.0, "lifetime_ps": 18, "percent_of_heat": 1.1}, {"branch": 3, "at": "q = (1/5, 0, −1/9)", "equivalent_wavevectors": 2, "frequency_cm-1": 26, "speed_km_per_s": 4.5, "lifetime_ps": 55, "percent_of_heat": 1.0}, {"branch": 3, "at": "q = (1/5, 1/15, −1/9)", "equivalent_wavevectors": 4, "frequency_cm-1": 42, "speed_km_per_s": 6.0, "lifetime_ps": 18, "percent_of_heat": 1.0}, {"branch": 2, "at": "q = (0, 1/15, 0)", "equivalent_wavevectors": 2, "frequency_cm-1": 13, "speed_km_per_s": 2.0, "lifetime_ps": 220, "percent_of_heat": 0.9}, {"branch": 2, "at": "q = (0, 1/15, 1/9)", "equivalent_wavevectors": 4, "frequency_cm-1": 28, "speed_km_per_s": 3.9, "lifetime_ps": 36, "percent_of_heat": 0.9}, {"branch": 2, "at": "q = (1/5, 1/15, −1/9)", "equivalent_wavevectors": 4, "frequency_cm-1": 28, "speed_km_per_s": 3.8, "lifetime_ps": 36, "percent_of_heat": 0.8}], "heat_capacity_weighted_anharmonic_linewidth_percent_of_frequency": 1.8, "cubic_forces_at_classical_thermal_displacements_percent_of_harmonic": 18, "four_phonon_percent_of_heat_carrying_phonons_scattering": 13, "tunnelling_percent_of_conductivity": 3}, "ground_state": {"method": "r²SCAN+rVV10", "program": "dft", "energy_above_hull_meV_per_atom": 0, "magnetic_order": "none"}, "notes_on_the_results": {"notes": ["The direction of the lowest principal value lies 1° from the normal to b and c.", "The conductivity would be 21% higher without four-phonon scattering, and 13% lower in the relaxation-time approximation.", "Our own correction for the longest sound waves, which phono3py's mesh samples poorly, gives 6% of the conductivity.", "The grains' walls are taken to scatter every phonon. The conductivity in grains includes 0.21 W/(m K) of tunnelling, which was calculated again with the walls' scattering added to the modes' widths. The values by axis within one grain include tunnelling.", "By the fitted force constants, the lowest optical mode at Γ is 74 cm⁻¹, moving the atoms mostly along b, with 100% of its kinetic energy on Br (88% on Br1 and 12% on Br2); and the lowest mode of the waves that double the cell, at the zone-boundary point q = (1, 0, 0), is 27 cm⁻¹, moving the atoms mostly along b, with 56% of its kinetic energy on Br (31% on Br1 and 25% on Br2) and 38% on Nb. Under 40 cm⁻¹ the fit can be off by tens of cm⁻¹, and can hide a weak instability. A mode can be low because its atoms are heavy, so these shares needn't show which atom is held most loosely.", "A separate calculation of its harmonic spectrum, by frozen waves, found no imaginary mode at its own wavevectors.", "The remaining notes are on the crystal's structure and ground state.", "At its size, the gap in r²SCAN+rVV10 is typically 20 to 40% too narrow, by our tests, and can be under half the real one."]}, "run_times": {"this_property": ["Drawing of randomly displaced supercells: 1 s on 4 vCPUs (AMD EPYC).", "r²SCAN+rVV10 single point, 144 runs: from 5 s (24 atoms, 20 k-points) to 19 s (40 atoms, 18 k-points) on 16 vCPUs (AMD EPYC), summing to 23 min.", "r²SCAN+rVV10 single point, 38 runs (24 atoms): from 9 s (2×2×2 k-mesh) to 16 s (12 k-points) on 4 vCPUs (AMD EPYC), summing to 7.8 min.", "r²SCAN DFPT permittivity and Born charges with their ground state (8 atoms, 135 k-points, further k-points of its own for the field's response): 33 s on 16 vCPUs (AMD EPYC).", "phono3py and FourPhonon, phonon Boltzmann transport with three-phonon scattering and randomly sampled four-phonon processes, after a fit of force constants to given forces (8 atoms, 1,350 three-phonon q-points): 6.5 min on 16 vCPUs (AMD EPYC).", "Together these used 8.6 vCPU-hours."]}}